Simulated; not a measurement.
{"material": "amorphous C at 2.484 g/cm³", "nominal_atomic_percent": {"C": 100.0}, "how_its_cells_were_made": "Learned potentials (NEPs) cooled 6 melts of about 100 atoms (starting temperature 4500 to 5100 K) at 160 to 670 K/ps, at the stated density. Of several coolings of each, the amorphous one of lowest energy was annealed by the learned potential PET-MAD. The amorphous ones were 3 from NEP89. VASP, in r²SCAN+rVV10 without spin, then relaxed each glass's atoms at 0 K. Springs hindered gas molecules from forming while it was hot. The density is an input. So fast a quench leaves far more dangling bonds than a real film has, and the composition may really crystallise or unmix.", "cell": "Number 2 of 3. One cell's values scatter about the glass's.", "atoms_in_the_cell": {"C": 100}, "structure": {"method": "A learned potential's quench, last relaxed in r²SCAN+rVV10 by our DFT code.", "cubic_cell_side_angstrom": 9.294, "positions_angstrom": {"C": [[0.12, 4.31, 8.63], [3.02, 7.21, 4.66], [4.43, 6.81, 4.72], [2.93, 5.41, 8.59], [1.79, 7.83, 6.5], [4.05, 5.18, 6.61], [2.91, 8.43, 7.19], [2.83, 2.19, 6.73], [6.66, 7.89, 8.54], [5.24, 4.38, 8.63], [8.58, 1.07, 0.12], [8.65, 2.16, 6.25], [1.28, 5.44, 1.27], [7.45, 0.27, 4.09], [5.52, 8.37, 3.29], [4.49, 8.19, 2.28], [4.88, 7.89, 1.01], [5.96, 5.72, 6.36], [4.07, 8.3, 9.16], [9.16, 5.21, 7.6], [9.12, 4.95, 0.7], [6.01, 4.47, 2.58], [0.59, 7.78, 1.86], [5.23, 4.89, 7.33], [8.14, 4.35, 5.63], [6.21, 7.37, 0.5], [1.97, 2.65, 9.05], [5.63, 7.55, 4.37], [7.98, 1.77, 8.36], [3.43, 2.52, 4.36], [4.48, 3.26, 3.83], [5.69, 3.26, 4.6], [4.05, 9.16, 6.93], [0.68, 8.13, 0.42], [2.05, 6.56, 5.77], [0.86, 3.12, 8.33], [2.18, 2.34, 3.74], [6.27, 0.25, 3.33], [7.77, 2.82, 1.71], [2.98, 1.96, 8.23], [8.21, 0.97, 7.13], [0.95, 8.56, 4.05], [6.15, 1.45, 2.67], [8.8, 4.8, 3.3], [6.75, 0.56, 7.03], [6.42, 2.81, 0.92], [9.25, 5.09, 6.09], [0.05, 9.19, 8.94], [1.73, 7.38, 9.12], [4.25, 1.35, 1.03], [0.81, 5.81, 5.14], [4.58, 0.86, 6.04], [6.95, 5.19, 1.85], [0.94, 6.48, 2.36], [6.22, 2.65, 5.75], [8.29, 1.46, 3.75], [6.13, 9.07, 7.98], [0.52, 5.73, 3.67], [6.85, 6.79, 6.35], [4.6, 4.15, 2.61], [5.84, 1.37, 6.26], [3.17, 0.82, 2.03], [4.77, 5.79, 5.54], [8.29, 4.38, 1.87], [3.24, 8.88, 2.69], [2.3, 1.98, 2.28], [1.96, 6.08, 0.13], [7.92, 4.33, 4.26], [0.55, 8.45, 6.48], [7.05, 6.3, 0.98], [4.7, 0.01, 8.25], [0.34, 8.88, 2.74], [7.48, 7.12, 7.63], [3.68, 4.48, 1.54], [6.82, 7.59, 5.2], [9.0, 0.84, 2.55], [2.89, 8.04, 8.55], [2.18, 4.29, 1.69], [6.73, 3.7, 3.69], [8.27, 6.07, 0.26], [9.23, 9.22, 7.51], [2.87, 5.57, 7.11], [4.01, 1.3, 8.87], [7.88, 8.51, 4.85], [7.25, 2.37, 3.04], [4.01, 4.76, 0.07], [0.05, 8.47, 5.13], [0.57, 2.67, 6.98], [2.04, 2.89, 1.26], [1.6, 2.53, 6.15], [2.43, 8.25, 3.88], [7.27, 2.98, 8.03], [5.5, 1.84, 1.47], [3.64, 1.88, 5.68], [9.13, 1.97, 4.84], [1.17, 2.26, 4.76], [7.48, 3.18, 6.41], [6.31, 3.48, 8.94], [8.59, 1.56, 1.41], [8.36, 6.25, 8.19]]}}, "density": {"method": "It's an input.", "g_per_cm3": 2.48}, "pressure": {"method": "The static pressure at that density, in r²SCAN+rVV10 by our DFT code.", "known_error": "It was within 1.5 GPa of VASP's in 19 films. It depends on the quench, and isn't a prediction of a deposited film's stress.", "gpa": -0.9}, "thermal_conductivity": {"method": "Calculated by the harmonic theory of Allen and Feldman, in r²SCAN+rVV10 without spin, by our plane-wave PAW DFT code. That relaxed the cell's atoms again at its volume, to 0.003 eV/Å, and found its force constants by perturbation theory, at 500 eV and the k-point (¼, ¼, ¼). They were interpolated to 4×4×4 wavevectors. The long-ranged forces of the Born charges are left out in this cell, where the filled and empty levels at that k-point, which may be a defect's, lie within 0.5 eV, and the levels there are smeared by 0.05 eV. A mode's diffusivity sums its couplings to the others by the heat flux, and we gave that sum's delta function a Gaussian's standard deviation of 2.7 meV, which is four spacings of the lower half of the modes. The modes have Bose–Einstein statistics, and the structure is frozen at every temperature. Anharmonicity, the long free paths of sound waves, any electrons' heat and a film's interfaces are left out.", "known_error": "It failed its check, and can read far too low. For 17 films of silicon nitride, silicon and carbon at room temperature, it gave a median 0.7 of the measured value, and 0.4 to 1.0 for eight in ten. It told them apart no better than one constant does. Hydrogenated silicon came out at a third of the measured value, and a bulk diamond-like carbon at under a tenth. Three carbon films read 0.8 to 1.5 at room temperature, and 0.4 to 0.9 at 100 K.", "cautions": ["Some of these results are doubtful; see the notes after them."], "at_300_k_w_per_m_k": 1.97, "along_x_y_and_z_at_300_k_w_per_m_k": [1.97, 1.44, 2.52], "by_temperature_w_per_m_k": {"100 K": 0.431, "150 K": 0.832, "200 K": 1.25, "250 K": 1.64, "300 K": 1.97, "400 K": 2.48, "500 K": 2.83, "600 K": 3.06}, "notes_on_the_results": {"cautions": ["In this cell, halving or doubling the Gaussian changes the value at 100 K by 22%."]}}, "notes_on_the_results": {"remarks": ["3 of the 6 melts ended with crystallites or stacked layers, and are left out."]}, "run_times": ["r²SCAN+rVV10 relaxation, perturbation theory and Allen–Feldman sums in our DFT code (100 atoms): 289 s on 16 vCPUs (AMD EPYC)."]}